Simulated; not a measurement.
{"formula": "RbCdCl3", "space_group": "Pnma", "property": "point defect", "of": {"defect": "Rb on Cd's site"}, "method": {"name": "r²SCAN+rVV10 supercell at one k-point, searched from several starting structures in PBEsol, corrected for its size, and set against HSE06's band edges", "program": "VASP 6.6.1, with our DFT code for the band edges and the permittivity, and pydefect 0.10.1 for the correction", "known_error": "This sort of defect wasn't checked systematically, but donors' levels deeper than 0.1 eV were 0.4 eV from measured ones on average, and anion vacancies' 0.6 eV, and localised holes were up to 0.8 eV too deep; formation energies were 0.5 eV off for Schottky and Frenkel pairs, nearly all in halides, and a like calculation of neutral oxygen vacancies was 0.8 eV off."}, "notes": ["Charges from +3 to −1 were calculated, in a supercell of 60 atoms whose images lie 9.7 Å apart. There, at one mean-value k-point, away from Γ, VASP relaxed 17 defect structures with PBEsol, and then, with r²SCAN+rVV10, the best at each charge that the defect held. A relaxation stops, often at its first step in the second functional, once it is predicted to gain under 4 meV more in the first or 8 meV in the second, and that gain is counted. One that runs out of steps may have up to 50 meV left. The size correction (after Kumagai and Oba) uses a static permittivity of 5.5 to 7.6 by axis.", "The remaining notes are on the crystal's structure and ground state.", "The gap of a halide in r²SCAN+rVV10 is typically 25 to 35% too narrow, by our tests."], "caution": "Some of these results are doubtful; see the notes after them.", "structure": {"cell": {"a": 8.882, "b": 4.017, "c": 14.893}, "sites": [["Rb", "4c", 0.0745, 0.25, 0.1736], ["Cd", "4c", 0.334, 0.25, 0.9434], ["Cl", "4c", 0.2125, 0.25, 0.7909], ["Cl", "4c", 0.331, 0.25, 0.5043], ["Cl", "4c", 0.4737, 0.25, 0.1012]], "relaxed_in": "r²SCAN+rVV10", "starting_structure": "a measured one from the Crystallography Open Database"}, "values": {"host_band_gap_eV": 5.12, "stable_charges": [0, -1], "further_charges_may_be_stable": true, "transition_levels": [{"charges": "0/-1", "above_valence_band_eV": 1.78, "below_conduction_band_eV": 3.33, "kind": "hole localised at the defect"}], "formation_energy_with_fermi_level_at_valence_band_top_eV": {"+2": 1.97, "+1": 2.32, "0": 1.76, "-1": 3.54}, "formation_energy_with_fermi_level_in_mid_gap_eV": 0.98, "growth_for_these_energies": {"favours_the_defect": "most", "chemical_potentials_from_elements_at_0_K_eV": {"Rb": -3.42, "Cd": -2.12}, "in_equilibrium_with": ["Cl₂ gas at 1000 K and 1 bar", "solid Rb₄CdCl₆ from the Materials Project"]}, "opposite_growth": {"chemical_potentials_from_elements_at_0_K_eV": {"Rb": -2.72, "Cd": 0.0}, "in_equilibrium_with": ["elemental Cd", "solid CdCl₂ from the Materials Project"], "adds_to_formation_energy_eV": 1.42}, "unpaired_electrons": {"0": 1, "-1": 0}, "capture_of_a_carrier": {"charge_before": 0, "captures": "electron", "zero_phonon_line_eV": 3.33, "relaxation_energy_eV": 1.64, "mean_phonon_energy_meV": 27, "huang_rhys_factor": 61.6, "classical_barrier_to_nonradiative_capture_eV": 0.44, "emission_peak_if_radiative_eV": 1.69, "emission_width_at_300_K_eV": 0.71}}, "ground_state": {"method": "r²SCAN+rVV10", "program": "our DFT code", "energy_above_hull_meV_per_atom": 0, "magnetic_order": "none"}, "notes_on_the_results": {"notes": ["Aligned by the mean electrostatic potential, HSE06's valence-band top lies 0.54 eV below r²SCAN+rVV10's, and its conduction-band bottom 0.26 eV above r²SCAN+rVV10's, whose gap is 4.31 eV with the supercell's settings. Unless it is said below, a deep level stays put while those edges move, so its depth changes by that edge's shift.", "At the level (0/−1) the hole is localised on a pair of Cl that were 3.41 Å apart. Its energy is taken from the orbital that it empties, in the distorted cell with that orbital filled, since r²SCAN would spread it out, and moves with the valence-band top from r²SCAN to HSE06. It isn't known whether the defect can turn positive, since no starting structure put a second hole into the first one's distortion.", "At a charge of −1, it has 6 Cl at 2.97 to 3.10 Å, where Cd had 6 Cl at 2.52 to 2.72 Å, and lies 0.3 Å off the site. At a charge of 0 the defect has the localised hole. It is shared by two Cl, which close from 3.41 to 2.68 Å and hold 48% and 45% of its orbital.", "At a charge of +1 it or the atoms near it can rearrange, but the best such structure that was found misses being stable by 0.56 eV where it comes nearest: it has 6 Cl at 2.93 to 3.22 Å, where Cd had 6 Cl at 2.52 to 2.72 Å, and lies 1.3 Å off the site, and 2 Cl atoms have moved 1.2 to 1.5 Å off their sites, and two Cl have formed a bond of 2.01 Å.", "At a charge of 0 the defect can capture an electron from the conduction-band bottom, which frees 3.33 eV. The atoms then move, by 7.1 amu^½ Å in mass-weighted distance, and give 1.64 eV to phonons, so the emission peaks at 1.69 eV. Of that relaxation, 0.31 eV is the correction for the cell's size, mostly for the ions' polarisation beyond it. The motion and its forces are only those within the cell. By the forces that set off that motion, the phonons' mean energy is 27 meV, and so the Huang–Rhys factor is 62. That makes the band 0.49 eV wide at half its height in the cold, and 0.71 eV at 300 K. The two states' parabolas cross 0.44 eV up, which is the classical barrier to capture without light. Any error in HSE06's gap passes into these energies. Stiff modes rule the phonons' mean energy, so the Huang–Rhys factor is a lower bound. The electron is taken from its band's edge, though by this method it first traps itself in this crystal, by 0.42 eV, which would lower the zero-phonon line by as much. In our tests in GaN, this method's emission peaks were 0.15 to 0.9 eV too low.", "By this method a hole also traps itself in the perfect crystal, by 0.77 eV, so no more than the rest of its depth binds it to the defect.", "Cl₂ is taken as no richer than at 1000 K and 1 bar, and all else is at 0 K. With the Fermi level less than 1.58 eV below the conduction-band bottom its energy is below zero, so it would form until it had pushed the Fermi level back. The supercell's shape and volume were held, and the strain around this Rb reaches its images, so the formation energies may be too high or too low.", "Only the nearest neighbours are listed, so longer bonds may be left out. HSE06 often makes so wide a gap too narrow, by a few tenths of an eV or, in the widest, by over 2 eV, so levels may lie further from one edge or both than is given, and one just inside the true gap may be missed. The edges' error also passes into the formation energies of charged states, and of those with a shallow or localised carrier.", "The remaining notes are on the crystal's structure and ground state.", "Learned potentials relaxed some other structures of this formula and put them higher, and DFT didn't calculate them, so one may still be lower."]}, "run_times": {"this_property": ["Our DFT code, r²SCAN single point, 2 runs (20 atoms): 18 s (20 k-points) and 30 s (84 k-points) on 4 vCPUs (AMD EPYC).", "Our DFT code, r²SCAN single point with band energies, 2 runs (20 atoms, 20 k-points): 10 s (bands at 22 k-points) and 18 s (bands at 61 k-points) on 16 vCPUs (AMD EPYC).", "Our DFT code, HSE06 single point with band energies (20 atoms, 18 k-points, bands at 2 k-points): 2.5 min on 16 vCPUs (AMD EPYC).", "Our DFT code, r²SCAN single point with band energies (20 atoms, 32 k-points, bands at 4 k-points): 23 s on 4 vCPUs (AMD EPYC).", "Our DFT code, r²SCAN DFPT Γ-point phonons, permittivity and Born charges with their ground state (20 atoms, 20 k-points, further k-points of its own for the field's response): 61 s on 16 vCPUs (AMD EPYC).", "pydefect, finite-size charge corrections, 26 runs: 2 to 4 s each on 4 vCPUs, summing to 63 s.", "Its runs, timed or not, include those on the perfect crystal, and any on an element, but not those behind its hull of competing phases."]}}